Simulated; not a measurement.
{"formula": "La4MgAgZn2", "space_group": "R-3m", "property": "orbital make-up of the electronic states", "method": {"name": "r²SCAN, with Löwdin's projections of the states", "program": "our DFT code", "known_error": "In our tests on 61 crystals, our DFT code and VASP agreed within 0.05 eV on a centre and 1 point on a share nine times in ten, but another choice of orbitals often changes a share by 10 to 60% of itself, and typically moves a centre by 0.1 eV, or by 0.3 for an early metal's d and 0.7 for a metal's p."}, "notes": ["Our DFT code projects the states on free atoms' orbitals, made orthogonal by Löwdin's method, and our own script averages over energy, so counts and shares are approximate.", "A shell's centre is the mean energy of the middle 80% of its filled states, over all its element's atoms, and its marks are the means around their 10% and 90% points. Its count includes its share of the bonds, so a formally empty shell has one too.", "In our tests against measurement (in arXiv:1505.05245 and arXiv:2007.11150), r²SCAN put the d states of Zn and Cd 1.6 to 3.2 eV too high.", "Energies are from the Fermi level, and states are counted down to −12 eV, or −17 for La 5d and Zn 3d. A shell may have gaps between its marks, so its centre is a mean and needn't be a level. Weight in a distant band can pull a mark far out, and the centre too.", "Densities of states are of both spins, and are converged to about 5%, except beside narrow peaks and in dips. Those at the Fermi level are averaged over about 0.1 eV, so beside a steep edge they take in its tail.", "The rest of the states lies in shells that aren't named, such as most elements' outer s, or in no orbital, as between the atoms. Most metals' empty p shells aren't projected on, so their neighbours' counts and shares take in part of that weight.", "The d shell of La is wide enough to take in part of the neighbours' states, so its weight in the filled states and at the Fermi level can be too high.", "The f shell of La is empty in the free atom, so its count is mixed in from other states, and its weight in the filled states and at the Fermi level depends much on the projection."], "structure": {"cell": {"a": 5.406, "c": 26.474}, "sites": [["La", "6c", 0, 0, 0.1281], ["La", "6c", 0, 0, 0.3792], ["Mg", "3a", 0, 0, 0], ["Ag", "3b", 0, 0, 0.5], ["Zn", "6c", 0, 0, 0.2579]], "relaxed_in": "r²SCAN", "starting_structure": "a calculated one from the Alexandria database"}, "values": {"filled_shells": {"La 5d": {"electrons_per_atom": 2.6, "centre_eV": -1.45, "lower_mark_eV": -4.0, "upper_mark_eV": -0.2}, "La 4f": {"electrons_per_atom": 0.1, "centre_eV": -0.96, "lower_mark_eV": -4.0, "upper_mark_eV": -0.1}, "Ag 4d": {"electrons_per_atom": 9.7, "centre_eV": -5.22, "lower_mark_eV": -5.3, "upper_mark_eV": -5.0}, "Zn 3d": {"electrons_per_atom": 9.9, "centre_eV": -7.07, "lower_mark_eV": -7.1, "upper_mark_eV": -7.0}}, "states_at_the_fermi_level_per_eV_per_atom": 0.95, "mean_states_per_eV_per_atom_in_ranges_from_the_fermi_level": {"−1.5 to 0 eV": 0.81, "−0.3 to 0 eV": 0.8, "0 to 0.3 eV": 1.1, "0 to 1.5 eV": 1.15}, "shares_at_the_fermi_level_percent": {"La 5d": 77, "La 4f": 6, "Ag 4d": 2, "the rest": 15}, "states_at_the_fermi_level_per_eV_per_atom_of_its_element": {"La 5d": 1.45, "La 4f": 0.11, "Ag 4d": 0.13, "Zn 3d": 0.017}}, "ground_state": {"method": "r²SCAN", "program": "our DFT code", "energy_above_hull_meV_per_atom": 25, "magnetic_order": "none"}, "notes_on_the_results": {"notes": ["Within 1.5 eV of the Fermi level the density of states, per eV and atom and averaged over about 0.1 eV, is highest (2.12) at +1.10 eV. Within 1.5 eV of the Fermi level it is lowest (0.39) at +0.70 eV."]}, "run_times": {"this_property": ["Our DFT code, r²SCAN single point with density of states (8 atoms, 8×8×8 k-mesh, 14×14×14 k-mesh for the density of states): 39 s on 16 vCPUs (AMD EPYC)."]}}